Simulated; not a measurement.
{"formula": "Zr2CTe", "space_group": "P6_3/mmc", "property": "relaxed structure and formation energy", "method": {"name": "r²SCAN", "program": "dft", "known_error": "On compounds other than oxides and halides in our tests, it missed measured formation enthalpies by 0.06 eV per atom and volumes by 1.6% on average. Its competing phases and elements may have used any of our builds. Put on one zero, their energies agreed within 0.13 meV per atom in nine of ten, but about one magnetic run in fifty ended in another state."}, "notes": ["A learned potential took the relaxation's first steps, and DFT finished it. No distortion of lower symmetry was looked for, except any that an order of spins or orbitals brings, so the crystal may be unstable against one.", "The values with spin–orbit coupling rest on a further run, with no atom moved. All the others leave it out.", "The hull is built from a list of measured and predicted phases of these elements, in the same method. Most of those were relaxed by a learned potential and then loosely by DFT, which in a few left the potential's cell as it was.", "In our tests the cohesive energies of 22 transition metals missed by 0.4 eV per atom on average, and a compound carries its elements' errors in proportion.", "The states at the Fermi level are averaged over about 0.1 eV.", "The formation energy is relative to ω-Zr (lower in r²SCAN than its usual form), graphite and trigonal Te.", "Our list of phases has no other structure of this formula, so none was compared."], "values": {"formation_energy_eV_per_atom": -1.05, "energy_above_hull_meV_per_atom": 0, "cohesive_energy_eV_per_atom": 6.37, "band_gap_eV": 0.0, "states_at_fermi_level_per_eV_per_atom": 0.21, "unenhanced_sommerfeld_coefficient_mJ_per_K2_per_mol_of_atoms": 0.49, "density_g_per_cm3": 7.33, "volume_Å3_per_atom": 18.24, "magnetic_order": "none", "formation_energy_with_spin_orbit_eV_per_atom": -1.047, "band_gap_with_spin_orbit_eV": 0.0, "states_at_fermi_level_with_spin_orbit_per_eV_per_atom": 0.21, "dimensions_of_bonding": 3, "is_polar": false, "nearest_neighbours_Å": {"Zr–C": 2.37, "Zr–Te": 2.97}, "neighbours": {"Zr": "3 C at 2.37 Å, 3 Te at 2.97 Å and 9 Zr (3 at 3.12 and 6 at 3.56 Å) [ZrC₃Te₃ octahedron, angles 74 to 98°]", "C": "6 Zr at 2.37 Å", "Te": "6 Zr at 2.97 Å"}, "lowest_mixture_of_other_formulas": [{"formula": "ZrC", "space_group": "Fm-3m", "share_of_atoms": 0.5, "formation_energy_eV_per_atom": -1.003, "structure_is_from": "the Materials Project"}, {"formula": "ZrTe", "space_group": "P-6m2", "share_of_atoms": 0.5, "formation_energy_eV_per_atom": -1.039, "structure_is_from": "the Materials Project"}], "energy_above_that_mixture_meV_per_atom": -29}, "structure": {"cell": {"a": 3.563, "c": 13.274}, "sites": [["Zr", "4f", "1/3", "2/3", 0.5885], ["C", "2a", 0, 0, 0], ["Te", "2c", "1/3", "2/3", 0.25]], "relaxed_in": "r²SCAN", "before_relaxation": {"source": "a calculated one, made by putting other elements into a structure from the Materials Project or the Crystallography Open Database and relaxing it with the learned potential PET-OMat", "space_group": "P6_3/mmc", "cell": {"a": 3.563, "c": 13.315}, "sites": [["Zr", "4f", "1/3", "2/3", 0.588], ["C", "2a", 0, 0, 0], ["Te", "2c", "1/3", "2/3", 0.25]]}}, "notes_on_the_results": {"notes": ["Through its 3 C and 3 Te, Zr shares a face with 1 Zr, edges with 9 Zr, and corners with 9 Zr (Zr–C/Te–Zr 139 to 180°).", "The relaxed crystal is itself among the listed phases, one built by analogy with a form of Zr₂CS.", "No lower state came from starting with parallel spins.", "Its electrons could fill whole bands, but these overlap the next by at least 0.93 eV."]}, "run_times": {"relaxation_and_ground_state": ["The learned potential PET-MAD, first guess at the structure, which DFT may not use (8 atoms): 10 s on 4 vCPUs (AMD EPYC).", "r²SCAN single point, 5 runs (8 atoms): from 6 s (300 k-points, light settings) to 13 s (300 k-points, spin-polarised, light settings) on 4 vCPUs (AMD EPYC), summing to 53 s.", "r²SCAN relaxation (8 atoms, 363 k-points, 6 steps): 17 s on 4 vCPUs (AMD EPYC).", "r²SCAN single point with band energies (8 atoms, 363 k-points, bands at 125 k-points): 19 s on 4 vCPUs (AMD EPYC).", "r²SCAN single point with density of states (8 atoms, 192 k-points, 1,536-point k-mesh for the density of states): 14 s on 4 vCPUs (AMD EPYC).", "r²SCAN+SOC single point with density of states (8 atoms, 192 k-points, 1,536-point k-mesh for the density of states): 14 s on 16 vCPUs (AMD EPYC).", "Together these used 11 vCPU-minutes."]}}